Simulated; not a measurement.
{"material": "amorphous Al₂SiO₅", "defect": "Hf in place of Al", "method": "These results are calculated by density functional theory, in the hybrid HSE06 unless a key names another functional. The film is modelled by 6 periodic cells, with no surface, which were chosen from 8 for a low energy, a wide gap and few dangling bonds. First the learned potential PET-MAD-S 1.6 quenched them from the melt at about 70 K/ps, with springs to keep hot anions from pairing. r²SCAN then aged each by keeping whichever of over 100 local disturbances lowered it, and r²SCAN+rVV10 relaxed it to zero stress. Plain r²SCAN then relaxed its atoms once more. Each site is a random Al atom of a cell. The film only relaxes about the defect, and isn't melted or annealed with it, so an impurity that was there during growth may be bonded otherwise. Our plane-wave PAW DFT code relaxed each charge at fixed volume and spin, first in r²SCAN (500 eV) from distorted starts and from the neighbouring charges' structures, and then in HSE06 (450 eV) from the best of those, at the k-point (¼, ¼, ¼), with Γ too for the band edges. Spin–orbit coupling and zero-point motion are left out. Charged cells have Kumagai and Oba's correction, and vertical levels that of Gake et al., both in our own code, with the film's dielectric constants from perturbation theory in r²SCAN, at Γ in one to three of its cells.", "known_error": "In our tests, mostly on vacancies, H and main-group guests in oxides and nitrides, a site's thermodynamic level in HSE06 moved by 0.05 eV in VASP at the same structures (root mean square), by 0.2 in a cell four times as large, and by 0.2 with 60% more starts, which moved a mean of six sites by 0.1. Most hardly moved, and a few by 1 eV or more. Those starts moved HSE06's vertical levels by 0.4 eV, and formation energies in both HSE06 and r²SCAN by 0.2, apart from two sites in Si₃N₄. Where we compared them, HSE06's gaps of such cells lay from about 1.5 eV under measured ones (SiO₂ and AlN) to about 1 over (Nb₂O₅), so whether a level near an edge is in a real film's gap isn't settled.", "check_against_measurements": "In HSE06, eleven vertical levels in amorphous oxides were 0.9 eV from measured absorption, photoemission and detrapping energies (root mean square), which misses our bar of 0.6, though an absorption also has the attraction that these leave out. The error in a change was 1.2 eV, against 2.1 for predicting none. HSE06's thermodynamic levels in two silicate glasses failed against redox potentials in melts: under 80% of pairs were in order, and changes were worse than predicting none. A melt compensates each charge and these cells don't, and the errors follow the defect's charge, by about 1 eV for each unit.", "warnings": ["Some of these results are doubtful; see the notes after them."], "definitions": "A level is the Fermi level at which two relaxed charges are equal in energy, whatever barrier lies between them. A vertical level keeps the atoms of its first charge, and has no attraction between electron and hole. Each method's edges are its own highest filled and lowest empty levels of the same cell with nothing added. They can be tail states, and they and the film's own traps can lie on the miscoordinated atoms that a fast quench leaves. U is the level at which a charge gains an electron less that at which it loses one. It is given only at sites where every carrier is on or beside the defect, and the spin on the Hf changes in both steps with no bond between anions made or broken, so its mean needn't be the difference of the mean levels. A carrier counts as spread if under about half of it lies in a sphere of 15 atoms' volume. So small a cell can't hold a shallow, hydrogen-like state. A state with no unpaired electron is spin-restricted. Each method has its own state of each charge, which is the lowest that it found, except that one with a spread carrier has to be 0.7 eV lower to count, and one with a carrier trapped elsewhere 0.5 eV. Charges that weren't tried can be lower, as the film itself can trap further carriers. A bond is any contact within 0.45 Å of the covalent radii's sum that no third atom bridges at over 80°. Formation energies have the Fermi level at the method's own valence edge, and exchange atoms with hcp Hf and fcc Al. They leave out what the glass itself gained, where undoing the defect shows a gain. If the Hf held all the change, its formal valence would be the charge plus 3. An atom's spin or share is that in its Voronoi cell.", "charges_tried": ["+1", "0", "−1"], "site": "5 of 6", "place_angstrom": [4.14, 1.19, 2.29], "bonds_of_the_Al_that_was_there_in_r2scan": "O at 1.73, O at 1.76, O at 1.80, O at 1.81 Å", "the_host_cells_atoms_by_number_of_bonds_in_r2scan": {"Al": {"4": 16, "5": 10, "6": 2}, "O": {"2": 27, "3": 42, "4": 1}, "Si": {"4": 12, "5": 2}}, "structure_before_relaxing_made_from_the_r2scan_host": {"lattice_angstrom": [[11.009, -0.311, -0.228], [-0.307, 11.011, 0.206], [-0.23, 0.211, 10.823]], "positions_angstrom": {"Al1": [6.0, 6.7, 10.81], "Al2": [8.06, 6.81, 1.91], "Al3": [0.37, 4.8, 1.29], "Al4": [4.64, 6.06, 7.25], "Al5": [0.9, 2.07, 6.9], "Al6": [4.63, 9.27, 8.98], "Al7": [7.12, 8.75, 8.77], "Al8": [1.11, 8.43, 4.56], "Al9": [6.62, 0.71, 7.56], "Al10": [6.3, 3.85, 6.67], "Al11": [0.59, 6.85, 8.9], "Al12": [0.05, 7.91, 0.75], "Al13": [3.4, 9.08, 6.55], "Al14": [-0.31, 6.62, 5.74], "Al15": [2.68, 6.53, 0.57], "Al16": [4.84, 7.39, 2.57], "Al17": [1.22, 1.0, 9.64], "Al18": [4.71, 1.25, 10.15], "Al19": [0.21, 3.63, 4.38], "Al20": [6.1, 2.86, 4.04], "Al21": [9.0, 5.83, 9.9], "Al22": [4.12, 9.52, 1.2], "Al23": [1.09, 2.27, 1.63], "Al24": [0.47, 10.27, 6.88], "Al25": [3.29, 3.5, 5.77], "Al26": [9.71, 8.65, 3.17], "Al27": [2.98, 5.96, 4.7], "O28": [5.08, 4.39, 8.02], "O29": [6.64, 10.28, 4.28], "O30": [3.37, 5.22, 1.55], "O31": [9.57, 10.31, 3.63], "O32": [1.33, 3.64, 0.29], "O33": [3.64, 7.84, 1.3], "O34": [0.73, 3.86, 2.71], "O35": [11.27, 4.82, 8.83], "O36": [3.42, 10.2, 7.92], "O37": [9.53, 7.81, 12.54], "O38": [-0.74, 7.38, 10.05], "O39": [7.59, 7.9, 7.38], "O40": [7.44, 3.87, 5.0], "O41": [5.1, 1.23, 8.37], "O42": [0.92, 9.38, 3.14], "O43": [0.21, 7.14, 7.27], "O44": [4.15, 7.03, 4.07], "O45": [3.03, 1.08, 9.53], "O46": [4.92, 1.11, 3.83], "O47": [6.05, 10.01, 8.21], "O48": [10.23, 1.93, 3.92], "O49": [1.41, 6.71, 4.77], "O50": [5.23, 3.67, 2.74], "O51": [3.39, 5.31, 6.29], "O52": [10.36, 1.86, 0.96], "O53": [8.44, 0.55, 7.99], "O54": [6.32, 5.76, 6.58], "O55": [4.77, 2.99, 10.34], "O56": [8.71, 6.09, 5.76], "O57": [4.83, 5.66, 10.19], "O58": [2.82, 4.45, 9.2], "O59": [7.4, 10.8, 1.78], "O60": [1.57, 0.4, 7.8], "O61": [1.4, 3.33, 5.67], "O62": [1.69, 9.21, 6.05], "O63": [8.33, 5.56, 3.1], "O64": [8.27, 5.51, 8.35], "O65": [9.5, 4.51, 11.1], "O66": [4.2, 7.79, 7.51], "O67": [3.07, 4.32, 4.02], "O68": [7.25, 2.01, 3.01], "O69": [2.05, 7.24, 9.79], "O70": [1.07, 2.61, 8.75], "O71": [1.05, 0.82, 2.86], "O72": [1.0, 6.44, 1.28], "O73": [7.39, 2.65, 7.45], "O74": [6.27, 0.85, 5.9], "O75": [1.58, 0.84, 0.61], "O76": [9.24, 2.78, 9.27], "O77": [4.27, 9.83, 5.28], "O78": [5.08, 3.29, 5.51], "O79": [5.79, 8.08, 9.75], "O80": [0.28, 11.6, 5.72], "O81": [7.87, 8.38, 2.93], "O82": [10.21, 4.68, 4.69], "O83": [-0.73, 11.54, 9.81], "O84": [3.08, 2.0, 6.83], "O85": [10.14, 2.19, 6.81], "O86": [8.45, 9.37, 9.63], "O87": [7.81, 2.2, 0.4], "O88": [6.2, 6.7, 1.74], "O89": [7.98, 6.28, 0.12], "O90": [10.38, 7.8, 4.56], "O91": [9.98, 9.68, 7.44], "O92": [5.42, 9.14, 2.36], "O93": [0.95, 9.41, 0.73], "O94": [3.01, 2.53, 2.1], "O95": [3.02, 10.62, 2.09], "O96": [5.51, 1.0, 1.14], "O97": [4.38, 10.29, 10.47], "Si98": [3.69, 4.0, 2.53], "Si99": [7.77, 6.37, 7.09], "Si100": [7.14, 1.33, 1.6], "Si101": [8.93, 2.17, 7.82], "Si102": [6.91, 9.68, 2.84], "Si103": [8.55, 4.94, 4.53], "Si104": [4.4, 4.27, 9.52], "Si105": [9.3, 10.37, 8.72], "Si106": [1.29, 10.52, 1.91], "Si107": [3.41, 0.83, 7.93], "Si108": [1.3, 4.02, 9.49], "Si109": [9.34, 2.64, 0.05], "Si110": [5.34, 10.96, 4.97], "Si111": [10.85, 0.48, 3.82], "Hf112": [4.14, 1.19, 2.29]}}, "gap_in_hse06_ev": 5.68, "gap_in_r2scan_ev": 4.56, "levels": [{"charges": "+1/0", "above_valence_edge_in_hse06_ev": 4.77, "below_conduction_edge_in_hse06_ev": 0.92, "above_valence_edge_in_r2scan_ev": 3.89}, {"charges": "0/−1", "above_valence_edge_in_hse06_ev": 5.37, "below_conduction_edge_in_hse06_ev": 0.31, "above_valence_edge_in_r2scan_ev": 4.59}], "vertical_levels": [{"from_charge": "0", "to_charge": "+1", "above_valence_edge_in_hse06_ev": 2.9, "below_conduction_edge_in_hse06_ev": 2.78}, {"from_charge": "−1", "to_charge": "0", "above_valence_edge_in_hse06_ev": 3.54, "below_conduction_edge_in_hse06_ev": 2.14}], "u_by_charge_in_hse06_ev": {"0": 0.61}, "gained_by_the_glass_itself_in_hse06_ev": 0.02, "gained_by_the_glass_itself_in_r2scan_ev": 0.04, "states_in_hse06": [{"charge": "+1", "unpaired_electrons": 0, "lowest_of_the_charges_tried_at_fermi_levels": "below 4.77 eV", "formation_energy_in_r2scan_ev": -2.2, "correction_included_in_hse06_ev": 0.51, "bonds_of_the_added_Hf": "O at 1.99, O at 2.03, O at 2.09, O at 2.15, O at 2.17, O at 2.29, O at 2.35 Å", "other_minima": [{"uncorrected_energy_over_this_in_hse06_ev": 0.19, "unpaired_electrons": 0}], "unpaired_electrons_tried_in_either_method": [0], "starts": {"HSE06": 2, "r²SCAN": 9}, "largest_force_ev_per_angstrom": 0.011, "relaxed_positions_of_atoms_that_moved_over_0.15_angstrom": {"Al4": [4.62, 5.99, 7.39], "Al6": [4.54, 9.05, 8.9], "Al7": [7.08, 8.61, 8.73], "Al9": [6.6, 0.53, 7.58], "Al10": [6.15, 3.73, 6.9], "Al15": [2.58, 6.68, 0.68], "Al18": [4.68, 0.93, 10.03], "Al27": [3.05, 6.01, 4.84], "O28": [5.02, 4.24, 8.25], "O29": [6.65, 10.43, 4.24], "O30": [3.28, 5.37, 1.64], "O37": [9.48, 7.99, 12.52], "O39": [7.49, 7.82, 7.28], "O40": [7.52, 3.79, 4.7], "O42": [1.29, 9.45, 3.14], "O44": [4.27, 6.97, 4.15], "O45": [3.0, 0.92, 9.46], "O47": [5.99, 9.87, 8.24], "O50": [5.01, 3.61, 2.76], "O54": [6.28, 5.58, 6.72], "O55": [4.52, 2.69, 10.63], "O57": [5.1, 5.23, 10.57], "O58": [2.86, 4.45, 9.44], "O59": [7.68, 10.71, 1.85], "O63": [8.5, 5.61, 3.02], "O68": [6.77, 1.97, 2.59], "O79": [5.73, 7.8, 9.62], "O81": [7.83, 8.34, 3.1], "O87": [7.9, 2.13, 0.22], "O94": [2.86, 2.71, 2.08], "O95": [3.16, 10.82, 1.89], "O96": [5.85, 0.56, 0.75], "O97": [4.27, 10.04, 10.36], "Si98": [3.47, 4.14, 2.6], "Si100": [7.32, 1.14, 1.34], "Si104": [4.39, 4.07, 9.78], "Hf112": [4.58, 1.65, 2.0]}}, {"charge": "0", "unpaired_electrons": 1, "carriers": "on or beside the defect", "lowest_of_the_charges_tried_at_fermi_levels": "above 4.77 eV and below 5.37 eV", "formation_energy_in_r2scan_ev": 1.68, "bonds_of_the_added_Hf": "O at 1.99, O at 2.06, O at 2.09, O at 2.10, O at 2.34, O at 2.63 Å", "atoms_with_most_spin": [{"atom": "Hf112", "spin": 0.5}, {"atom": "Al18", "spin": 0.15, "from_the_added_atom_angstrom": 2.8, "bonds": "O at 1.81, O at 1.84, O at 1.84, O at 1.86, O at 1.95 Å"}], "unpaired_electrons_tried_in_either_method": [1], "starts": {"HSE06": 1, "r²SCAN": 12}, "largest_force_ev_per_angstrom": 0.034, "relaxed_positions_of_atoms_that_moved_over_0.15_angstrom": {"Al4": [4.63, 6.04, 7.57], "Al20": [6.06, 2.73, 3.97], "Al27": [3.06, 6.08, 4.82], "O28": [4.93, 3.96, 7.9], "O30": [3.48, 5.34, 1.51], "O34": [0.54, 3.93, 2.73], "O46": [5.07, 1.0, 3.7], "O50": [5.02, 3.38, 2.62], "O54": [6.26, 5.65, 6.8], "O55": [4.7, 3.0, 10.48], "O57": [5.02, 5.67, 9.59], "O59": [7.6, 10.78, 1.88], "O67": [3.11, 4.49, 4.07], "O75": [1.78, 0.9, 0.68], "O88": [6.14, 6.6, 1.63], "O94": [2.69, 2.83, 2.15], "O95": [2.96, 10.42, 2.21], "O96": [5.81, 0.9, 1.0], "Si98": [3.59, 4.14, 2.56], "Si100": [7.32, 1.29, 1.57], "Si104": [4.4, 4.12, 9.41], "Hf112": [4.02, 1.37, 1.97]}}, {"charge": "−1", "unpaired_electrons": 0, "carriers": "on or beside the defect", "lowest_of_the_charges_tried_at_fermi_levels": "above 5.37 eV", "formation_energy_in_r2scan_ev": 6.27, "correction_included_in_hse06_ev": -0.05, "bonds_of_the_added_Hf": "O at 2.03, O at 2.06, O at 2.08, O at 2.11, O at 2.52, O at 2.65, O at 2.80 Å", "other_minima": [{"uncorrected_energy_over_this_in_hse06_ev": -0.39, "unpaired_electrons": 0, "carriers": "some trapped elsewhere in the film"}, {"uncorrected_energy_over_this_in_hse06_ev": -0.06, "unpaired_electrons": 2, "carriers": "some trapped elsewhere in the film"}], "unpaired_electrons_tried_in_either_method": [0, 2], "starts": {"HSE06": 3, "r²SCAN": 18}, "largest_force_ev_per_angstrom": 0.047, "relaxed_positions_of_atoms_that_moved_over_0.15_angstrom": {"Al4": [4.61, 5.99, 7.57], "Al6": [4.67, 9.17, 8.84], "Al16": [4.82, 7.56, 2.5], "Al18": [4.65, 1.01, 10.26], "Al22": [4.0, 9.74, 1.12], "Al27": [3.07, 6.07, 4.78], "O28": [4.95, 3.96, 7.92], "O31": [9.5, 10.24, 3.82], "O33": [3.58, 7.98, 1.29], "O42": [0.63, 9.32, 3.17], "O46": [5.11, 1.04, 3.72], "O50": [5.08, 3.45, 2.62], "O52": [10.43, 1.83, 0.82], "O54": [6.27, 5.65, 6.82], "O55": [4.5, 2.91, 10.47], "O57": [4.99, 5.6, 9.68], "O59": [7.65, 10.87, 1.89], "O67": [3.11, 4.47, 4.03], "O68": [7.4, 2.15, 2.99], "O71": [0.88, 0.78, 2.82], "O75": [1.78, 0.87, 0.69], "O79": [5.87, 7.99, 9.62], "O87": [7.97, 2.34, 0.4], "O88": [6.09, 6.72, 1.61], "O92": [5.45, 9.27, 2.26], "O94": [2.75, 2.76, 2.15], "O95": [2.82, 10.4, 2.51], "O96": [5.93, 1.07, 1.0], "O97": [4.43, 10.09, 10.32], "Si100": [7.39, 1.41, 1.6], "Si104": [4.36, 4.07, 9.43], "Si109": [9.46, 2.7, -0.03], "Hf112": [4.08, 1.24, 1.95]}}], "notes_on_the_results": {"warnings": ["HSE06 often shares a hole between two O in silica, as at five of our six sites of Al there, where spin resonance finds it on one."]}}